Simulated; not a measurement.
{"formula": "BaAg3Au", "space_group": "I4mm", "property": "plasma frequency and Fermi velocity", "method": {"name": "r²SCAN", "program": "The DFT code and BoltzTraP2 26.3.1", "known_error": "In our tests on 28 metals, its plasma frequencies missed the measured ones by 13% in the median and were mostly too high, most of all in the magnets Fe and FeSn, at 1.7 and 2.6 times the measured."}, "notes": ["BoltzTraP2 interpolated the bands from 387 irreducible k-points. The sums over the Fermi surface are at 300 K, without spin–orbit coupling. The plasma frequency is Drude's, unscreened. All electrons are taken to have one mean free path λ, which isn't calculated. Correlations that make electrons heavier are left out."], "structure": {"cell": {"a": 4.54, "c": 11.905}, "sites": [["Ba", "2a", 0, 0, 0], ["Ag", "2a", 0, 0, 0.3776], ["Ag", "4b", 0, 0.5, 0.2451], ["Au", "2a", 0, 0, 0.6057]], "relaxed_in": "r²SCAN", "starting_structure": "a calculated one from the Alexandria database"}, "values": {"plasma_frequency_eV": 4.5, "rms_fermi_velocity_1e5_m_per_s": 8.04, "resistivity_times_mean_free_path_1e-16_ohm_m2": 20.5, "lowest_plasma_frequency_eV": 4.12, "highest_plasma_frequency_eV": 4.68, "resistivity_times_mean_free_path_along_best_axis_1e-16_ohm_m2": 19.3, "resistivity_times_mean_free_path_along_worst_axis_1e-16_ohm_m2": 23.2}, "ground_state": {"method": "r²SCAN", "program": "dft", "energy_above_hull_meV_per_atom": 56, "magnetic_order": "none"}, "notes_on_the_results": {"notes": ["The plasma frequency is 4.68 eV in the ab plane and 4.12 along c, with a root mean square of 4.50. On their own k-mesh, these sums have 0.29 states per eV and atom at the Fermi level.", "The resistivity times λ is 19.3 × 10⁻¹⁶ Ω m² in the ab plane and 23.2 along c, with a harmonic mean of 20.5."]}, "run_times": {"this_property": ["r²SCAN single point with band energies, 4 runs (5 atoms, 400 k-points): from 19 s (bands at 65 k-points) to 52 s (bands at 320 k-points) on 4 vCPUs (AMD EPYC), summing to 2.4 min.", "r²SCAN single point with band energies (5 atoms, 400 k-points, bands at 387 k-points): 29 s on 16 vCPUs (AMD EPYC).", "BoltzTraP2, band interpolation and Boltzmann transport, 3 runs (5 atoms, 4 bands): from 8 s (153 irreducible k-points) to 9 s (387 irreducible k-points) on 4 vCPUs (AMD EPYC), summing to 26 s.", "Together these used 19 vCPU-minutes."]}}